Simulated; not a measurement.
{"material": "CuAu(101) on Ru-ended RuSi(111) (caesium chloride structure)", "family": "metal films on silicides and a germanide", "design": {"metal": "CuAu(101)", "substrate": "RuSi(111):Ru"}, "interface": "CuAu(101) on Ru-ended RuSi(111) (caesium chloride structure)", "metal_structure": "L1₀", "model": "A clean film on a clean face, at 0 K. It is strained to a common cell with at least six of its atoms to a layer, and never to a smaller one or a multiple of that, even where the two lattices match, so it usually meets the face at many different sites. The work of adhesion is the work to part them, or twice the metal's surface energy if that is less. The contact angle follows from it by the Young–Dupré equation.", "method": "r²SCAN+rVV10 with PAW at 450 eV, in the DFT code. The learned potential PET-MAD searched for the face's reconstruction and the film's placing, and DFT relaxed the lowest that it found, with the ceramic's lower half held and the film's outer layers rigid. There is no dipole correction. Each material's crystal and surface energy, and an insulator's band edges, were calculated once beforehand, and aren't among this design's timed runs.", "check_against_measurements": {"summary": "No measurement of wetting was found for these crystals, so the values are unchecked. On insulating oxides and halides, the same method's changes were 0.73 J/m² off, against 0.84 for predicting none.", "properties": {}}, "warnings": ["This face's ending names its highest atoms, or an ionic crystal's highest cation, which needn't make up its whole outer plane.", "The film is perfectly ordered, and none of its elements is let gather at a face. Its contact angle is only formal."], "work_of_adhesion_J_per_m2": 2.74, "work_to_part_J_per_m2": 2.74, "work_to_part_before_sides_relax_J_per_m2": 3.33, "work_to_part_by_PET_MAD_J_per_m2": 2.27, "given_back_as_sides_relax_J_per_m2": {"film": 0.53, "ceramic": 0.05}, "contact_angle_degrees": 18, "metal_surface_energy_J_per_m2": 1.41, "ceramic_surface_energy_mean_of_both_faces_J_per_m2": 2.55, "first_layer_above_highest_ceramic_atom_angstrom": 1.97, "first_layer_to_nearest_ceramic_atom": {"Au–Ru": {"least_angstrom": 2.61, "mean_angstrom": 2.75, "film_atoms": 8, "film_atoms_near_the_least": 8, "near_means_within_angstrom": 0.35}, "Au–Si": {"least_angstrom": 2.64, "mean_angstrom": 3.18, "film_atoms": 8, "film_atoms_near_the_least": 3, "near_means_within_angstrom": 0.35}, "Cu–Ru": {"least_angstrom": 2.46, "mean_angstrom": 2.56, "film_atoms": 8, "film_atoms_near_the_least": 8, "near_means_within_angstrom": 0.35}, "Cu–Si": {"least_angstrom": 2.53, "mean_angstrom": 2.91, "film_atoms": 8, "film_atoms_near_the_least": 3, "near_means_within_angstrom": 0.35}}, "in_the_top_angstrom_of_a_cell_of_the_bare_face": "1 Ru and 1 Si", "area_angstrom2": 102.5, "film_principal_strains": [0.0192, -0.0257], "angle_as_laid_between_film_shortest_in_plane_bond_and_face_shortest_repeat_degrees": 4.7, "k_mesh": [4, 2, 1], "crystals": ["RuSi is indexed in Pm-3m, with a = 2.908 Å, as DFT relaxed it. It started from the Materials Project's entry mp-381, which PET-MAD relaxed first.", "CuAu is indexed in P4/mmm, with a = 2.845 Å, c = 3.533 Å, as DFT relaxed it. It started from the Crystallography Open Database's entry 9004223, which PET-MAD relaxed first."], "structure_relaxed_by_PET_MAD": {"cell_angstrom": [[0.0, 7.123, 0.0], [-14.394, -3.562, 0.0], [0.0, 0.0, 27.259]], "elements": ["Ru", "Ru", "Ru", "Ru", "Ru", "Ru", "Ru", "Si", "Si", "Si", "Si", "Si", "Si", "Si", "Ru", "Ru", "Ru", "Ru", "Ru", "Ru", "Ru", "Si", "Si", "Si", "Si", "Si", "Si", "Si", "Ru", "Ru", "Ru", "Ru", "Ru", "Ru", "Ru", "Si", "Si", "Si", "Si", "Si", "Si", "Si", "Ru", "Ru", "Ru", "Ru", "Ru", "Ru", "Ru", "Si", "Si", "Si", "Si", "Si", "Si", "Si", "Ru", "Ru", "Ru", "Ru", "Ru", "Ru", "Ru", "Si", "Si", "Si", "Si", "Si", "Si", "Si", "Cu", "Cu", "Cu", "Cu", "Cu", "Cu", "Cu", "Cu", "Au", "Au", "Au", "Au", "Au", "Au", "Au", "Au", "Cu", "Cu", "Cu", "Cu", "Cu", "Cu", "Cu", "Cu", "Au", "Au", "Au", "Au", "Au", "Au", "Au", "Au", "Cu", "Cu", "Cu", "Cu", "Cu", "Cu", "Cu", "Cu", "Au", "Au", "Au", "Au", "Au", "Au", "Au", "Au", "Cu", "Cu", "Cu", "Cu", "Cu", "Cu", "Cu", "Cu", "Au", "Au", "Au", "Au", "Au", "Au", "Au", "Au"], "positions_angstrom": [[-8.204, 4.611, 12.836], [-4.011, 4.792, 12.879], [-6.215, 1.274, 12.876], [-0.047, 4.747, 12.892], [-2.093, 1.162, 12.879], [-10.25, 1.191, 12.851], [-12.342, -2.361, 12.829], [-12.345, 0.039, 12.304], [-8.206, -0.07, 12.318], [-10.304, 3.554, 12.237], [-4.169, 0.038, 12.321], [-6.068, 3.616, 12.341], [-0.024, -0.008, 12.207], [-2.042, 3.506, 12.287], [-10.263, -1.198, 11.226], [-6.163, -1.183, 11.237], [-8.231, 2.346, 11.141], [-2.043, 5.945, 11.168], [-4.119, 2.389, 11.216], [-12.361, 2.363, 11.221], [-0.006, 2.376, 11.205], [-8.216, 4.735, 10.463], [-4.113, 4.756, 10.483], [-6.174, 1.188, 10.483], [-0.014, 4.745, 10.481], [-2.059, 1.187, 10.491], [-10.269, 1.177, 10.469], [-12.338, -2.365, 10.454], [-12.331, -0.0, 9.594], [-8.221, -0.028, 9.571], [-10.302, 3.563, 9.584], [-4.122, 0.008, 9.586], [-6.159, 3.573, 9.576], [0.01, 0.006, 9.573], [-2.061, 3.556, 9.579], [-10.282, -1.187, 8.771], [-6.169, -1.187, 8.771], [-8.225, 2.374, 8.771], [-2.056, 5.936, 8.771], [-4.113, 2.374, 8.771], [-12.338, 2.374, 8.771], [0.0, 2.374, 8.771], [-8.225, 4.749, 7.965], [-4.113, 4.749, 7.965], [-6.169, 1.187, 7.965], [0.0, 4.749, 7.965], [-2.056, 1.187, 7.965], [-10.282, 1.187, 7.965], [-12.338, -2.374, 7.965], [-12.338, -0.0, 7.002], [-8.225, -0.0, 7.002], [-10.281, 3.562, 7.002], [-4.112, -0.0, 7.002], [-6.169, 3.562, 7.002], [-14.394, 3.562, 7.002], [-2.056, 3.562, 7.002], [-10.281, -1.188, 6.351], [-6.169, -1.188, 6.351], [-8.225, 2.374, 6.351], [-2.056, 5.936, 6.351], [-4.112, 2.374, 6.351], [-12.338, 2.374, 6.351], [-14.394, -1.188, 6.351], [-8.225, 4.749, 5.5], [-4.112, 4.749, 5.5], [-6.169, 1.187, 5.5], [-14.394, 1.187, 5.5], [-2.056, 1.187, 5.5], [-10.282, 1.187, 5.5], [-12.338, -2.375, 5.5], [-17.69, 3.429, 14.78], [-5.098, 4.913, 15.131], [-15.53, 5.929, 14.942], [-10.188, 5.844, 13.99], [-6.846, 10.133, 14.779], [-12.33, 2.459, 13.961], [-8.377, 8.001, 14.676], [-13.838, 8.044, 15.289], [-5.801, 7.407, 15.287], [-7.779, 5.441, 15.292], [-4.05, 9.606, 14.645], [-12.908, 5.612, 15.247], [-9.727, 3.243, 14.847], [-14.741, 3.418, 14.808], [-11.115, 7.808, 15.376], [-16.529, 1.143, 14.956], [-4.719, 8.48, 17.334], [-6.586, 6.214, 17.443], [-17.458, 7.038, 17.175], [-12.109, 6.715, 17.469], [-8.479, 3.983, 17.288], [-13.889, 4.409, 17.313], [-10.125, 9.06, 17.331], [-15.54, 2.209, 17.221], [-3.848, 5.951, 17.254], [-5.726, 3.721, 17.299], [-16.514, 4.601, 17.062], [-11.12, 4.315, 17.184], [-7.497, 8.686, 17.19], [-12.823, 2.076, 17.319], [-9.343, 6.52, 17.304], [-14.774, 6.852, 17.351], [-17.102, 3.318, 19.543], [-4.507, 4.654, 19.543], [-15.303, 5.544, 19.543], [-9.905, 5.099, 19.543], [-6.307, 9.551, 19.543], [-11.704, 2.873, 19.543], [-8.106, 7.325, 19.543], [-13.504, 7.77, 19.543], [-5.407, 7.102, 19.544], [-7.206, 4.876, 19.544], [-18.002, 5.767, 19.544], [-12.604, 5.322, 19.544], [-9.006, 9.774, 19.544], [-14.404, 3.095, 19.544], [-10.805, 7.548, 19.544], [-16.203, 7.993, 19.544], [-4.124, 7.931, 21.759], [-5.923, 5.705, 21.759], [-16.719, 6.595, 21.759], [-11.321, 6.15, 21.759], [-7.722, 3.479, 21.759], [-13.12, 3.924, 21.759], [-9.522, 8.376, 21.759], [-14.92, 1.698, 21.759], [-17.619, 1.92, 21.76], [-5.024, 10.379, 21.76], [-15.819, 4.146, 21.76], [-10.421, 3.701, 21.76], [-6.823, 8.153, 21.76], [-12.221, 8.598, 21.76], [-8.622, 5.927, 21.76], [-14.02, 6.372, 21.76]]}, "structure_relaxed_by_DFT": {"cell_angstrom": [[0.0, 7.123, 0.0], [-14.394, -3.562, 0.0], [0.0, 0.0, 27.259]], "elements": ["Ru", "Ru", "Ru", "Ru", "Ru", "Ru", "Ru", "Si", "Si", "Si", "Si", "Si", "Si", "Si", "Ru", "Ru", "Ru", "Ru", "Ru", "Ru", "Ru", "Si", "Si", "Si", "Si", "Si", "Si", "Si", "Ru", "Ru", "Ru", "Ru", "Ru", "Ru", "Ru", "Si", "Si", "Si", "Si", "Si", "Si", "Si", "Ru", "Ru", "Ru", "Ru", "Ru", "Ru", "Ru", "Si", "Si", "Si", "Si", "Si", "Si", "Si", "Ru", "Ru", "Ru", "Ru", "Ru", "Ru", "Ru", "Si", "Si", "Si", "Si", "Si", "Si", "Si", "Cu", "Cu", "Cu", "Cu", "Cu", "Cu", "Cu", "Cu", "Au", "Au", "Au", "Au", "Au", "Au", "Au", "Au", "Cu", "Cu", "Cu", "Cu", "Cu", "Cu", "Cu", "Cu", "Au", "Au", "Au", "Au", "Au", "Au", "Au", "Au", "Cu", "Cu", "Cu", "Cu", "Cu", "Cu", "Cu", "Cu", "Au", "Au", "Au", "Au", "Au", "Au", "Au", "Au", "Cu", "Cu", "Cu", "Cu", "Cu", "Cu", "Cu", "Cu", "Au", "Au", "Au", "Au", "Au", "Au", "Au", "Au"], "positions_angstrom": [[-8.224, 4.616, 12.806], [-4.013, 4.746, 12.839], [-6.209, 1.268, 12.823], [-0.054, 4.77, 12.853], [-2.116, 1.154, 12.844], [-10.251, 1.199, 12.82], [-12.328, -2.354, 12.774], [-12.348, 0.052, 12.222], [-8.208, -0.074, 12.227], [-10.302, 3.553, 12.162], [-4.172, 0.005, 12.221], [-6.093, 3.601, 12.213], [-0.032, 0.008, 12.165], [-2.032, 3.499, 12.198], [-10.261, -1.182, 11.201], [-6.162, -1.189, 11.22], [-8.23, 2.351, 11.12], [-2.051, 5.941, 11.14], [-4.119, 2.376, 11.181], [-12.36, 2.366, 11.198], [-0.012, 2.39, 11.188], [-8.223, 4.737, 10.432], [-4.11, 4.75, 10.442], [-6.174, 1.187, 10.434], [-0.013, 4.748, 10.443], [-2.056, 1.186, 10.452], [-10.273, 1.179, 10.44], [-12.341, -2.362, 10.415], [-12.332, -0.002, 9.59], [-8.213, -0.029, 9.571], [-10.305, 3.565, 9.588], [-4.126, 0.001, 9.584], [-6.162, 3.579, 9.581], [0.01, 0.012, 9.58], [-2.06, 3.554, 9.574], [-10.282, -1.187, 8.771], [-6.169, -1.187, 8.771], [-8.225, 2.374, 8.771], [-2.056, 5.936, 8.771], [-4.113, 2.374, 8.771], [-12.338, 2.374, 8.771], [0.0, 2.374, 8.771], [-8.225, 4.749, 7.965], [-4.113, 4.749, 7.965], [-6.169, 1.187, 7.965], [0.0, 4.749, 7.965], [-2.056, 1.187, 7.965], [-10.282, 1.187, 7.965], [-12.338, -2.374, 7.965], [-12.338, -0.0, 7.002], [-8.225, -0.0, 7.002], [-10.281, 3.562, 7.002], [-4.112, -0.0, 7.002], [-6.169, 3.562, 7.002], [-14.394, 3.562, 7.002], [-2.056, 3.562, 7.002], [-10.281, -1.188, 6.351], [-6.169, -1.188, 6.351], [-8.225, 2.374, 6.351], [-2.056, 5.936, 6.351], [-4.112, 2.374, 6.351], [-12.338, 2.374, 6.351], [-14.394, -1.188, 6.351], [-8.225, 4.749, 5.5], [-4.112, 4.749, 5.5], [-6.169, 1.187, 5.5], [-14.394, 1.187, 5.5], [-2.056, 1.187, 5.5], [-10.282, 1.187, 5.5], [-12.338, -2.375, 5.5], [-17.762, 3.379, 14.642], [-5.111, 4.949, 15.049], [-15.418, 6.002, 14.769], [-10.195, 5.806, 14.05], [-6.833, 10.136, 14.662], [-12.332, 2.516, 13.978], [-8.364, 7.959, 14.585], [-13.822, 8.031, 15.212], [-5.816, 7.46, 15.254], [-7.757, 5.431, 15.252], [-4.011, 9.612, 14.661], [-12.873, 5.594, 15.189], [-9.688, 3.209, 14.823], [-14.78, 3.421, 14.782], [-11.146, 7.828, 15.322], [-16.548, 1.147, 14.934], [-4.796, 8.569, 17.286], [-6.678, 6.307, 17.393], [-17.558, 7.111, 17.152], [-12.205, 6.78, 17.403], [-8.564, 4.054, 17.257], [-13.983, 4.477, 17.255], [-10.202, 9.123, 17.273], [-15.594, 2.293, 17.176], [-3.913, 6.023, 17.167], [-5.819, 3.802, 17.195], [-16.599, 4.68, 16.828], [-11.174, 4.384, 17.078], [-7.562, 8.753, 17.084], [-12.876, 2.152, 17.206], [-9.392, 6.579, 17.191], [-14.862, 6.908, 17.237], [-17.072, 3.287, 19.427], [-4.477, 4.622, 19.427], [-15.272, 5.513, 19.427], [-9.874, 5.068, 19.427], [-6.276, 9.52, 19.427], [-11.674, 2.842, 19.427], [-8.075, 7.294, 19.427], [-13.473, 7.739, 19.427], [-5.376, 7.071, 19.427], [-7.176, 4.845, 19.427], [-17.971, 5.735, 19.427], [-12.574, 5.29, 19.427], [-8.975, 9.742, 19.427], [-14.373, 3.064, 19.427], [-10.774, 7.516, 19.427], [-16.172, 7.962, 19.427], [-4.093, 7.899, 21.643], [-5.892, 5.673, 21.643], [-16.688, 6.564, 21.643], [-11.29, 6.119, 21.643], [-7.692, 3.447, 21.643], [-13.09, 3.892, 21.643], [-9.491, 8.345, 21.643], [-14.889, 1.666, 21.643], [-17.588, 1.889, 21.643], [-4.993, 10.348, 21.643], [-15.789, 4.115, 21.643], [-10.391, 3.67, 21.643], [-6.792, 8.122, 21.643], [-12.19, 8.567, 21.643], [-8.591, 5.896, 21.643], [-13.989, 6.341, 21.643]]}, "run_times": ["search of a film's placings with PET-MAD (134 atoms): 122 s on 16 vCPUs (AMD EPYC).", "r²SCAN+rVV10 relaxation of a slab, 5 runs (64 to 134 atoms): 80 to 2,136 s each on 16 vCPUs (AMD EPYC, Intel Xeon)."]}